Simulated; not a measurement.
{"formula": "BaGeF", "space_group": "R-3m", "property": "relaxed structure and formation energy", "method": {"name": "r²SCAN", "program": "dft", "known_error": "On oxides and halides in our tests, it missed measured formation enthalpies by 0.07 eV per atom and volumes by 1% on average. Its competing phases and elements may have used any of our builds. Put on one zero, their energies agreed within 0.13 meV per atom in nine of ten, but about one magnetic run in fifty ended in another state."}, "notes": ["A learned potential took the relaxation's first steps, and DFT finished it. No distortion of lower symmetry was looked for, except any that an order of spins or orbitals brings, so the crystal may be unstable against one.", "The hull is built from a list of measured and predicted phases of these elements, in the same method. Most of those were relaxed by a learned potential and then loosely by DFT, which in a few left the potential's cell as it was.", "The formation energy is relative to bcc Ba, diamond Ge and F₂ molecules.", "Our list of phases has no other structure of this formula, so none was compared."], "caution": "Some of these results are doubtful; see the notes after them.", "structure": {"cell": {"a": 4.278, "c": 27.215}, "sites": [["Ba", "6c", 0, 0, 0.0993], ["Ge", "6c", 0, 0, 0.351], ["F", "6c", 0, 0, 0.1977]], "relaxed_in": "r²SCAN", "before_relaxation": {"source": "a calculated one from the Alexandria database", "space_group": "R-3m", "cell": {"a": 4.339, "c": 27.449}, "sites": [["Ba", "6c", 0, 0, 0.0988], ["Ge", "6c", 0, 0, 0.3508], ["F", "6c", 0, 0, 0.1982]]}}, "values": {"formation_energy_eV_per_atom": -2.357, "energy_above_hull_meV_per_atom": 50, "cohesive_energy_eV_per_atom": 4.62, "band_gap_eV": 0.0, "states_at_fermi_level_per_eV_per_atom": 0.03, "unenhanced_sommerfeld_coefficient_mJ_per_K2_per_mol_of_atoms": 0.07, "density_g_per_cm3": 5.29, "volume_Å3_per_atom": 23.97, "magnetic_order": "none", "dimensions_of_bonding": 3, "is_polar": false, "nearest_neighbours_Å": {"Ge–Ge": 2.65, "Ba–F": 2.66}, "neighbours": {"Ba": "4 F (3 at 2.66 and 1 at 2.68 Å) and 3 Ge at 3.32 Å [BaF₄, all to one side, with angles of 68 and 107°]", "Ge": "3 Ge at 2.65 Å and 3 Ba at 3.32 Å", "F": "4 Ba (3 at 2.66 and 1 at 2.68 Å) [FBa₄ tetrahedron]"}, "lowest_mixture_of_other_formulas": [{"formula": "BaF2", "space_group": "Fm-3m", "share_of_atoms": 0.5, "formation_energy_eV_per_atom": -4.183, "structure_is_from": "the Materials Project"}, {"formula": "BaGe2", "space_group": "Pnma", "share_of_atoms": 0.5, "formation_energy_eV_per_atom": -0.631, "structure_is_from": "the Materials Project"}], "energy_above_that_mixture_meV_per_atom": 50}, "notes_on_the_results": {"notes": ["The states at the Fermi level are averaged over about 0.1 eV. Its bands overlap so little that this average may be what gives it most of them, so they and the Sommerfeld coefficient are only rough.", "Through its 4 F, Ba shares edges with 3 Ba, and corners with 6 Ba (Ba–F–Ba 107°). That count leaves out Ge.", "No moments survive from a start with parallel spins.", "It has no gap, as the valence and conduction bands overlap, by at least 0.03 eV.", "Its bands, in r²SCAN, touch or overlap only slightly, and that functional can close a real gap."]}, "run_times": {"relaxation_and_ground_state": ["The learned potential PET-MAD, first guess at the structure, which DFT may not use (6 atoms): 11 s on 4 vCPUs (AMD EPYC).", "r²SCAN single point, 4 runs (6 atoms): from 6 s (256 k-points, light settings) to 10 s (722 k-points) on 4 vCPUs (AMD EPYC), summing to 32 s.", "r²SCAN relaxation, 2 runs (6 atoms, 5 steps): 9 s (196 k-points) and 12 s (338 k-points) on 4 vCPUs (AMD EPYC).", "r²SCAN single point with band energies, 2 runs (6 atoms, 392 k-points): 10 s (bands at 24 k-points) and 18 s (bands at 156 k-points) on 4 vCPUs (AMD EPYC).", "r²SCAN single point with band energies (6 atoms, 392 k-points, bands at 542 k-points): 14 s on 16 vCPUs (AMD EPYC).", "Together these used 9.9 vCPU-minutes."]}}